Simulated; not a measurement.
{"material": "amorphous B₃₆Ge₃₄Si₃₀ oxide", "family": "silicate glasses and oxynitrides", "design": {"base": "Si", "second": "B", "second_percent": 36, "third": "Ge", "third_percent": 34, "fourth": null, "fourth_percent": 0, "nitrogen": 0}, "nominal_atomic_percent": {"B": 12.77, "Ge": 12.06, "O": 64.54, "Si": 10.64}, "method": "One cell of this glass, which learned potentials quenched from the melt and DFT then relaxed. One cell's values scatter about the glass's. Springs kept the hot anions from pairing. So fast a quench leaves more disorder than a real glass has, and the composition may really crystallise or unmix. VASP then calculated the cells in r²SCAN+rVV10 at one k-point, without spin. A learned potential proposes how the ions follow a strain or a field, and directions in which it slides are pinned. That can leave one cell's modulus a fifth too high. The moduli are Voigt's averages, an upper bound. Neighbours are counted within 1.32 times the cation's usual distance to its three nearest anions, and their means are over the cations. The mean bond length averages each kind of bond's median. The formation energy is from the elements' crystals and molecules, with no correction. The electrons' responses are plain r²SCAN's. The spectrum is of independent electrons on a finer mesh, with the empty bands raised by HSE06's shift. Tauc's line is fitted where α is 30,000 to 200,000 per cm, and no gap is given where it ends well below the cells' lowest transitions. The index is at 633 nm, from ε∞ in a finite field, with that spectrum's dispersion.", "check_against_measurements": {"summary": "Against measurements on dense films and bulk glasses of oxides and oxynitrides, this method's mean error, and its root-mean-square error in a change, were: density 1% low and 5% (45 cases); Young's modulus 18% low and 21% (29 cases); index 1% high and 3% (34 cases); dielectric constant κ 3% low and 37% (76 cases); Tauc gap 13% low and 23% (31 cases, and 1 with no value). Over amorphous materials of all sorts, they were 1% high and 2% for 50 bond lengths, and 1% high and 13% for 53 coordination numbers. No formation energy or thermal conductivity was compared.", "properties": {"density": {"bar": "met", "least_change_taken_as_resolved": "12%"}, "Young's modulus": {"bar": "missed, with an error in a change of 21% (23% among films), against a bar of 11% and 64% for predicting no change", "least_change_taken_as_resolved": "26%"}, "refractive index": {"bar": "missed, with an error in a change of 4.1% among films, against a bar of 3.5% and 19% for predicting no change", "least_change_taken_as_resolved": "7%"}, "dielectric constant κ": {"bar": "missed, with an error in a change of 37% (45% among films), against a bar of 15% and 90% for predicting no change", "least_change_taken_as_resolved": "57%"}, "Tauc gap": {"bar": "missed, with an error in a change of 23%, against a bar of 9% and 39% for predicting no change", "least_change_taken_as_resolved": "26%"}, "mean bond length": {"bar": "missed, with an error in a change of 2.7% among films, against a bar of 2% and 22% for predicting no change", "least_change_taken_as_resolved": "4%"}, "mean coordination number": {"bar": "missed, with an error in a change of 13% (15% among films), against a bar of 10% and 69% for predicting no change", "least_change_taken_as_resolved": "17%"}}}, "atoms_in_the_cell": {"B": 12, "Ge": 12, "O": 64, "Si": 11}, "density_g_per_cm3": 2.57, "youngs_modulus_gpa": 43.96, "mean_coordination": 3.657, "mean_bond_length_angstrom": 1.597, "formation_energy_ev_per_atom": -2.36, "static_dielectric_constant": 4.356, "refractive_index": 1.501, "tauc_gap_ev": 6.056, "bulk_modulus_gpa": 24.415, "shear_modulus_gpa": 18.318, "electronic_dielectric_constant": 2.223, "hse06_gap_between_levels_at_gamma_ev": 6.15, "failures": [], "structure_from_the_learned_potential": {"cubic_cell_side_angstrom": 11.493, "positions_angstrom": {"B": [[10.157, 10.968, 2.789], [4.813, 4.401, 1.835], [0.236, 3.055, 6.971], [5.881, 2.501, 3.065], [1.31, 7.198, 8.589], [0.09, 8.291, 1.173], [7.848, 3.245, 10.07], [4.006, 0.138, 8.535], [0.353, 0.536, 4.439], [2.717, 5.104, 0.922], [2.862, 6.695, 6.658], [7.839, 6.038, 6.482]], "Ge": [[2.709, 10.984, 6.15], [5.473, 8.885, 4.145], [10.452, 5.166, 5.641], [8.097, 3.14, 1.497], [0.16, 4.502, 1.195], [2.568, 2.461, 8.509], [7.889, 7.792, 10.746], [3.132, 5.322, 9.692], [5.479, 7.317, 7.22], [7.638, 7.114, 4.082], [6.0, 5.097, 10.662], [10.56, 2.939, 3.562]], "O": [[5.726, 1.721, 4.165], [7.242, 10.117, 8.085], [7.251, 5.87, 5.237], [1.382, 8.308, 3.823], [2.956, 6.821, 5.303], [8.678, 3.167, 8.998], [6.756, 9.131, 10.494], [2.694, 9.277, 5.923], [1.672, 6.964, 7.288], [3.019, 4.135, 8.446], [11.313, 6.33, 4.671], [2.931, 11.018, 7.898], [10.901, 10.075, 10.473], [2.951, 4.471, 11.218], [1.397, 2.343, 7.214], [8.401, 7.47, 0.908], [6.567, 3.673, 9.847], [9.648, 4.015, 4.587], [7.018, 6.484, 7.493], [7.882, 4.854, 1.819], [4.0, 6.371, 7.362], [0.54, 0.632, 0.262], [5.633, 4.434, 0.75], [1.809, 1.965, 9.98], [9.293, 8.099, 9.756], [3.843, 8.765, 3.579], [0.106, 3.292, 11.447], [9.501, 2.408, 2.28], [1.305, 0.067, 5.298], [10.196, 5.404, 0.996], [10.042, 10.882, 1.434], [11.367, 11.299, 3.377], [11.075, 7.709, 2.299], [4.149, 0.258, 5.55], [6.763, 0.409, 6.206], [5.075, 3.598, 2.912], [4.731, 5.988, 9.898], [1.935, 6.586, 9.643], [5.235, 8.431, 8.516], [10.673, 1.536, 9.704], [5.461, 8.316, 5.8], [6.821, 2.158, 2.137], [6.297, 7.697, 3.141], [5.995, 10.542, 4.061], [9.09, 10.597, 3.564], [0.383, 3.753, 2.758], [9.185, 5.837, 6.689], [4.048, 1.514, 8.507], [10.508, 2.515, 7.269], [0.713, 9.527, 1.174], [8.688, 0.781, 8.076], [10.561, 8.825, 4.782], [7.344, 6.168, 10.423], [11.291, 7.703, 11.465], [5.0, 10.935, 9.203], [3.656, 5.133, 1.899], [8.347, 2.867, 11.293], [9.079, 10.562, 6.209], [0.278, 4.335, 6.466], [9.031, 6.618, 3.207], [11.337, 1.798, 4.639], [0.262, 8.044, 8.847], [1.481, 5.629, 1.164], [8.008, 8.565, 4.994]], "Si": [[11.326, 10.693, 0.435], [0.388, 1.878, 10.726], [11.386, 7.748, 3.904], [2.724, 8.285, 4.644], [7.922, 11.228, 7.132], [9.194, 9.657, 4.886], [8.918, 6.113, 1.654], [5.669, 0.348, 5.0], [6.056, 9.683, 9.097], [9.661, 1.977, 8.526], [10.83, 8.479, 10.113]]}}, "structure_relaxed_by_dft": {"cubic_cell_side_angstrom": 11.467, "positions_angstrom": {"B": [[10.115, 10.943, 2.778], [4.81, 4.406, 1.837], [0.246, 3.023, 6.934], [5.862, 2.502, 3.08], [1.295, 7.186, 8.543], [0.093, 8.265, 1.152], [7.835, 3.252, 10.036], [4.009, 0.143, 8.521], [0.352, 0.536, 4.43], [2.718, 5.121, 0.91], [2.85, 6.655, 6.628], [7.83, 6.016, 6.499]], "Ge": [[2.691, 10.941, 6.151], [5.47, 8.86, 4.149], [10.433, 5.15, 5.635], [8.071, 3.15, 1.499], [0.158, 4.517, 1.173], [2.569, 2.451, 8.479], [7.871, 7.784, 10.74], [3.128, 5.333, 9.648], [5.463, 7.295, 7.224], [7.621, 7.069, 4.087], [5.989, 5.083, 10.642], [10.541, 2.942, 3.546]], "O": [[5.696, 1.716, 4.175], [7.227, 10.067, 8.069], [7.239, 5.836, 5.251], [1.378, 8.284, 3.806], [2.97, 6.789, 5.275], [8.677, 3.165, 8.972], [6.74, 9.12, 10.493], [2.668, 9.232, 5.93], [1.648, 6.92, 7.243], [2.988, 4.135, 8.411], [11.299, 6.305, 4.66], [2.917, 11.002, 7.898], [10.874, 10.063, 10.437], [2.948, 4.482, 11.18], [1.406, 2.308, 7.179], [8.393, 7.487, 0.931], [6.551, 3.674, 9.796], [9.618, 4.003, 4.581], [7.003, 6.465, 7.506], [7.865, 4.864, 1.851], [3.98, 6.346, 7.358], [0.535, 0.644, 0.277], [5.639, 4.409, 0.754], [1.82, 1.947, 9.953], [9.26, 8.079, 9.723], [3.835, 8.769, 3.585], [0.12, 3.308, 11.398], [9.49, 2.405, 2.258], [1.29, 0.045, 5.292], [10.157, 5.397, 0.962], [10.002, 10.858, 1.419], [11.319, 11.286, 3.368], [11.056, 7.668, 2.274], [4.138, 0.22, 5.549], [6.743, 0.403, 6.211], [5.054, 3.601, 2.919], [4.732, 5.986, 9.868], [1.929, 6.595, 9.607], [5.213, 8.407, 8.522], [10.662, 1.535, 9.677], [5.442, 8.319, 5.818], [6.816, 2.158, 2.162], [6.269, 7.641, 3.148], [6.001, 10.515, 4.056], [9.049, 10.567, 3.552], [0.382, 3.776, 2.742], [9.181, 5.821, 6.701], [4.058, 1.521, 8.481], [10.489, 2.487, 7.232], [0.704, 9.508, 1.164], [8.667, 0.766, 8.074], [10.527, 8.796, 4.755], [7.345, 6.149, 10.441], [11.269, 7.687, 11.411], [4.997, 10.916, 9.19], [3.66, 5.158, 1.887], [8.322, 2.886, 11.27], [9.057, 10.53, 6.197], [0.291, 4.309, 6.441], [9.037, 6.609, 3.221], [11.34, 1.813, 4.622], [0.254, 8.045, 8.795], [1.477, 5.65, 1.151], [7.974, 8.534, 4.987]], "Si": [[11.292, 10.677, 0.429], [0.397, 1.88, 10.701], [11.357, 7.719, 3.883], [2.716, 8.259, 4.633], [7.903, 11.19, 7.127], [9.161, 9.627, 4.873], [8.906, 6.119, 1.661], [5.657, 0.34, 4.999], [6.042, 9.659, 9.093], [9.647, 1.965, 8.499], [10.799, 8.469, 10.063]]}}, "run_times": ["melt and quench on the learned potential PET-MAD-S 1.6 (with VASP's single points, to correct its pressure), 6 runs (96 to 104 atoms): 3,520 to 12,433 s each on 4 vCPUs (Intel Xeon).", "r²SCAN+rVV10 relaxation in VASP, 6 runs (96 to 104 atoms): 685 to 949 s each on 16 vCPUs (AMD EPYC).", "r²SCAN response to a field in VASP, 4 runs (96 to 101 atoms): 1,964 to 2,367 s each on 16 vCPUs (AMD EPYC).", "r²SCAN response to a field in VASP (again, by damped steps, as the Born charges had missed their sum rule), 2 runs (99 to 101 atoms): 1,619 to 2,868 s each on 16 vCPUs (AMD EPYC, Intel Xeon).", "r²SCAN+rVV10 force constants in VASP, 4 runs (96 to 101 atoms): 985 to 2,125 s each on 16 vCPUs (AMD EPYC, Intel Xeon).", "r²SCAN+rVV10 elastic constants in VASP, 6 runs (96 to 104 atoms): 1,747 to 3,915 s each on 16 vCPUs (AMD EPYC).", "HSE06 levels in VASP, 4 runs (96 to 101 atoms): 226 to 349 s each on 16 vCPUs (AMD EPYC).", "r²SCAN optical spectrum in VASP, 4 runs (96 to 101 atoms): 494 to 991 s each on 16 vCPUs (AMD EPYC)."]}